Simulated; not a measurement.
{"formula": "TlCu2(SeO3)2", "space_group": "P-1", "property": "band gap", "method": {"name": "HSE06, without phonons or spin–orbit coupling", "program": "dft", "known_error": "In our tests on nine magnetic oxides of copper, HSE06's gap was always wider than the measured one, by 1.4 eV on average."}, "notes": ["The least direct gap is taken within one spin.", "Spin–orbit coupling, which is left out, may narrow or close this gap.", "In our tests on 202 insulators with thallium, it took 0.15 eV off the gap in the median, and up to 1.0.", "HSE06 with spin–orbit coupling isn't set up here for magnets.", "Coordinates of k are in the reciprocal axes of the conventional cell.", "The remaining notes are on the crystal's structure and ground state.", "r²SCAN binds monovalent Cu in oxides too weakly against divalent Cu and the metal, by about 0.1 eV for each Cu atom in our test against measurement. So it makes Cu₂O unstable against CuO and Cu, though the real one is stable.", "Without a U, r²SCAN can turn an insulating oxide or halide with moments into a metal.", "r²SCAN can give a metal moments that are too large, or that the real one lacks, and can choose the wrong order."], "caution": "The crystal's structure or ground state is in some doubt; see the notes after the results.", "structure": {"cell": {"a": 6.948, "b": 6.2, "c": 6.079, "alpha": 74.99, "beta": 56.67, "gamma": 65.58}, "sites": [["Tl", "1a", 0, 0, 0], ["Cu", "2i", 0.4351, 0.7451, 0.3489], ["Se", "2i", 0.3217, 0.3178, 0.2655], ["O", "2i", 0.2642, 0.0757, 0.4591], ["O", "2i", 0.4497, 0.4014, 0.3948], ["O", "2i", 0.4235, 0.7969, 1.0217]], "relaxed_in": "r²SCAN", "starting_structure": "a calculated one from the Alexandria database"}, "values": {"band_gap_eV": 0.28, "gap_type": "indirect", "valence_top_at": "zone-boundary point k = (0.5, 0.5, 0.5)", "conduction_bottom_at": "zone-boundary point k = (0, 0, 0.5)", "least_direct_gap_eV": 0.44, "least_direct_gap_at": "zone-boundary point k = (0, 0, 0.5)", "band_gap_with_spin_orbit_eV": null, "sizes_of_the_largest_moments_within_atomic_spheres_μB": {"Cu": 0.39}}, "ground_state": {"method": "r²SCAN", "program": "dft", "energy_above_hull_meV_per_atom": 73, "band_gap_eV": 0.0, "band_gap_with_spin_orbit_eV": 0.0, "magnetic_order": "ferromagnetic", "kind_of_order_is_decided_in_this_method": false}, "notes_on_the_results": {"notes": ["Both edges belong to the minority spin.", "The remaining notes are on the crystal's structure and ground state.", "The crystal's relaxation moved far from the starting structure.", "Started from a learned potential's guess instead, DFT relaxes the crystal into another form, with space group P-1 and 16.22 Å³ per atom, which is 15 meV per atom lower, and which the energy above the hull doesn't count.", "The magnetic order is undecided, since the lowest states are too close to rank with confidence."]}, "run_times": {"this_property": ["HSE06 single point with band energies, 3 runs (11 atoms, 100 k-points, spin-polarised): from 61 s (bands at 8 k-points) to 1.9 min (bands at 7 k-points) on 16 vCPUs (Intel Xeon), summing to 4.5 min.", "PBEsol+U single point, 2 runs (11 atoms, 18 k-points, spin-polarised): 8 to 17 s each on 4 vCPUs (Intel Xeon).", "PBEsol+U search for the lowest filling of the orbitals (11 atoms, 18 k-points, spin-polarised, light settings): 65 s on 4 vCPUs (Intel Xeon).", "Together these used 79 vCPU-minutes."]}}